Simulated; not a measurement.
{"formula": "Cs2NaTl3I6", "space_group": "C2/m", "property": "Bader charges", "method": {"name": "r²SCAN+rVV10, with Bader's analysis of the density", "program": "our DFT code", "known_error": "In our tests on over 100 crystals, our DFT code's and VASP's mean charges of an element differed by 0.01 e in the median, and by about 0.3 e at most, in perchlorates, where our DFT code's match a calculation with all the electrons."}, "notes": ["A Bader charge is not an oxidation state: in a salt it's usually smaller, and in an alloy it also counts how the atoms share the space.", "Our own script averages the atoms' charges, and gives any maximum of the density on a bond between two like atoms of a non-metal or metalloid to those atoms.", "The values leave out spin–orbit coupling.", "The remaining notes are on the crystal's structure and ground state.", "Without spin–orbit coupling, the gap in r²SCAN+rVV10 of a halide of Tl or Pb is typically about 10% too narrow.", "With spin–orbit coupling a gap in r²SCAN+rVV10 is usually too narrow, so it needn't be nearer the real one than the gap without."], "structure": {"cell": {"a": 8.857, "b": 15.074, "c": 8.598, "beta": 109.7}, "sites": [["Cs", "4g", 0, 0.3374, 0], ["Na", "2a", 0, 0, 0], ["Tl", "2d", 0, 0.5, 0.5], ["Tl", "4h", 0, 0.1748, 0.5], ["I", "4i", 0.2107, 0, 0.7295], ["I", "8j", 0.2305, 0.1492, 0.2507]], "relaxed_in": "r²SCAN+rVV10", "starting_structure": "a calculated one from the Alexandria database"}, "values": {"mean_charges_e": {"Cs": 0.8, "Na": 0.88, "Tl": 0.6, "I": -0.71}, "mean_basin_volumes_Å3": {"Cs": 40.2, "Na": 11.4, "Tl": 35.5, "I": 56.2}}, "ground_state": {"method": "r²SCAN+rVV10", "program": "our DFT code", "energy_above_hull_meV_per_atom": 53, "magnetic_order": "none"}, "run_times": {"this_property": ["Our DFT code, r²SCAN+rVV10 single point with Bader charges (12 atoms, 80 k-points): 9 s on 16 vCPUs (AMD EPYC)."]}}